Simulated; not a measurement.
{"formula": "VAu", "space_group": "C2/m", "property": "plasma frequency and Fermi velocity", "method": {"name": "r²SCAN", "program": "The DFT code and BoltzTraP2 26.3.1", "known_error": "In our tests on 28 metals, its plasma frequencies missed the measured ones by 13% in the median and were mostly too high, most of all in the magnets Fe and FeSn, at 1.7 and 2.6 times the measured."}, "notes": ["BoltzTraP2 interpolated the bands from 13051 irreducible k-points. The sums over the Fermi surface are at 300 K, without spin–orbit coupling. The plasma frequency is Drude's, unscreened. All electrons are taken to have one mean free path λ, which isn't calculated. Correlations that make electrons heavier are left out.", "These are the figures of the magnetic order that is given, and can change much with that order.", "The remaining notes are on the crystal's structure and ground state.", "r²SCAN can give a metal moments that are too large, or that the real one lacks, and can choose the wrong order."], "values": {"plasma_frequency_eV": 4.32, "rms_fermi_velocity_1e5_m_per_s": 4.33, "resistivity_times_mean_free_path_1e-16_ohm_m2": 13.2, "lowest_plasma_frequency_eV": 3.36, "highest_plasma_frequency_eV": 4.88, "resistivity_times_mean_free_path_along_best_axis_1e-16_ohm_m2": 11.0, "resistivity_times_mean_free_path_along_worst_axis_1e-16_ohm_m2": 18.4}, "structure": {"cell": {"a": 3.969, "b": 3.977, "c": 8.051, "beta": 92.6}, "sites": [["V", "4i", 0.2057, 0, 0.1154], ["Au", "4i", 0.2649, 0, 0.6421]], "relaxed_in": "r²SCAN", "starting_structure": "a calculated one from the Alexandria database"}, "ground_state": {"method": "r²SCAN", "program": "dft", "energy_above_hull_meV_per_atom": 107, "magnetic_order": "antiferromagnetic"}, "notes_on_the_results": {"notes": ["The plasma frequency is 4.88 eV along b, 4.57 along a and 3.36 along c, with a root mean square of 4.32. On their own k-mesh, these sums have 0.60 states per eV and atom at the Fermi level.", "The resistivity times λ is 11.0 × 10⁻¹⁶ Ω m² along b, 12.1 at 5° from a and 18.4 at 5° from the normal to the ab plane, with a harmonic mean of 13.2.", "The remaining notes are on the crystal's structure and ground state.", "The crystal's relaxation began in space group P2_1/m with 4 atoms in the primitive cell, and didn't keep that symmetry.", "Another structure of this formula, one built by analogy with a form of TaAu, in space group P4/mmm, lies 71 meV per atom below the crystal."]}, "run_times": {"this_property": ["r²SCAN single point with band energies, 33 runs (8 atoms, 672 k-points, spin-polarised): from 31 s to 55 s (both of those: bands at 816 k-points) on 16 vCPUs (AMD EPYC), summing to 23 min.", "BoltzTraP2, band interpolation and Boltzmann transport, 3 runs (8 atoms, 12 bands): from 6 s (290 irreducible k-points) to 22 s (2,178 irreducible k-points) on 4 vCPUs (Intel Xeon), summing to 37 s.", "BoltzTraP2, band interpolation and Boltzmann transport, 2 runs (8 atoms, 12 bands): 89 s (6,258 irreducible k-points) and 9.0 min (13,051 irreducible k-points) on 32 vCPUs (Intel Xeon).", "Together these used 12 vCPU-hours."]}}